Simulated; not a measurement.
{"series": "A molecule breaks one of a surface atom's bonds (the etchant: HF; the proton's relay: none; the surface: α-cristobalite SiO₂(101) with 4.9 single silanols per nm²; the site: 1; the bond: to *O (a back bond); the atom's end groups: F₂; the atom's bonds to the solid: 2; the earlier steps: 1 × HF)", "what_changes": "the reacting element", "about": "These values are gathered from the members' own records, and the series may have further members that aren't given here. A pair of members is compared in the methods that have both. The methods disagree on it if two put it in opposite orders, each by more than any stated margin, and it's otherwise too close to tell if one is within that margin. Signs are counted likewise. A percentage is null where the mean size is within the margin. Agreement between methods doesn't show that they're right.", "quantities": [{"quantity": "the barrier from the lowest earlier minimum on the surface to the saddle, in eV", "methods_and_checks": [{"for": ["Ge", "Ti"], "about": "Plane-wave PAW DFT on slabs in VASP 6.6.1, with no zero-point terms. A learned potential proposed the structures, r²SCAN+rVV10 converged them, and any other method is a single point on those. Where 17 saddles from the same search were set against experiments, mostly for small molecules on silicon and metals, r²SCAN+rVV10's energy from the gas was off by 0.38 eV on average (70% of their mean size), and too low in 16. Against seven measured activation energies of eliminations from silanes, halodisilanes and germanes in the gas, r²SCAN+rVV10 with zero-point terms was off by 0.18 eV on average (8%), and missed our mark on the changes between like reactions (0.28 eV off, or about 100% of their mean size). On those molecules ωB97M-V (7%) and CCSD(T) (5%) met our marks. The highest step of one atom's removal didn't predict the measured activation energies of eight whole etches of Si and SiO₂, and missed our mark. Three of those, all by halogens or their atoms, had a stage for which no path to a stable product was found, and the other five were off by 0.8 eV on average (about 80%). These checks, and any counts of repeated searches, are from calculations in our DFT code, another code. The quickest 26 of 28 steps that were searched afresh in both codes had the same sort of outcome, though in one a search found only a part of the path. Their r²SCAN+rVV10 barriers and other energies differed by a mean 0.018 eV (under 2%), and by at most 0.05 eV but for two reaction energies (0.13 and 0.28 eV), whose searches probably found different products. The other 2 weren't compared. RPBE has no dispersion term, so can put a state that dispersion binds, as it does a large adsorbed molecule, far too high. The methods' agreement is therefore also counted without it. A value “on a cluster” is a hybrid's on the slab, corrected to the named method on a cluster that is cut from it, and so isn't independent of that hybrid's."}, {"for": ["Hf", "Sn"], "about": "Plane-wave PAW DFT on slabs in VASP 6.6.1, with no zero-point terms. A learned potential proposed the structures, r²SCAN+rVV10 converged them, and any other method is a single point on those. Where 17 saddles from the same search were set against experiments, mostly for small molecules on silicon and metals, r²SCAN+rVV10's energy from the gas was off by 0.38 eV on average (70% of their mean size), and too low in 16. Against seven measured activation energies of eliminations from silanes, halodisilanes and germanes in the gas, r²SCAN+rVV10 with zero-point terms was off by 0.18 eV on average (8%), and missed our mark on the changes between like reactions (0.28 eV off, or about 100% of their mean size). On those molecules ωB97M-V (7%) and CCSD(T) (5%) met our marks. The highest step of one atom's removal didn't predict the measured activation energies of eight whole etches of Si and SiO₂, and missed our mark. Three of those, all by halogens or their atoms, had a stage for which no path to a stable product was found, and the other five were off by 0.8 eV on average (about 80%). These checks, and any counts of repeated searches, are from calculations in our DFT code, another code. The quickest 26 of 28 steps that were searched afresh in both codes had the same sort of outcome, though in one a search found only a part of the path. Their r²SCAN+rVV10 barriers and other energies differed by a mean 0.018 eV (under 2%), and by at most 0.05 eV but for two reaction energies (0.13 and 0.28 eV), whose searches probably found different products. The other 2 weren't compared. RPBE has no dispersion term, so can put a state that dispersion binds, as it does a large adsorbed molecule, far too high. The methods' agreement is therefore also counted without it."}], "agreement": {"margin": 0.03, "all methods but RPBE and ωB97M-V on a cluster": {"on_each_pair's_order": {"agree": 3, "disagree": 0}}, "all methods": {"on_each_pair's_order": {"agree": 3, "disagree": 0}}, "HSE06-D3(BJ) against r²SCAN+rVV10": {"on_each_pair's_order": {"agree": 3, "disagree": 0}, "mean_difference": 0.127, "mean_absolute_difference_as_percent_of_the_mean_size": 24.7}, "rev-vdW-DF2 against r²SCAN+rVV10": {"on_each_pair's_order": {"agree": 3, "disagree": 0}, "mean_difference": 0.03, "mean_absolute_difference_as_percent_of_the_mean_size": 8.4}, "RPBE against r²SCAN+rVV10": {"on_each_pair's_order": {"agree": 3, "disagree": 0}, "mean_difference": 0.15, "mean_absolute_difference_as_percent_of_the_mean_size": 29.2}, "ωB97M-V on a cluster against r²SCAN+rVV10": {"on_each_pair's_order": {"agree": 1, "disagree": 0}, "mean_difference": 0.135, "mean_absolute_difference_as_percent_of_the_mean_size": 20.5}}}, {"quantity": "the largest rise on the whole way from the reactants to the products, any desorption included, in eV", "methods_and_checks": [{"for": ["Ge", "Ti"], "about": "Plane-wave PAW DFT on slabs in VASP 6.6.1, with no zero-point terms. A learned potential proposed the structures, r²SCAN+rVV10 converged them, and any other method is a single point on those. Where 17 saddles from the same search were set against experiments, mostly for small molecules on silicon and metals, r²SCAN+rVV10's energy from the gas was off by 0.38 eV on average (70% of their mean size), and too low in 16. Against seven measured activation energies of eliminations from silanes, halodisilanes and germanes in the gas, r²SCAN+rVV10 with zero-point terms was off by 0.18 eV on average (8%), and missed our mark on the changes between like reactions (0.28 eV off, or about 100% of their mean size). On those molecules ωB97M-V (7%) and CCSD(T) (5%) met our marks. The highest step of one atom's removal didn't predict the measured activation energies of eight whole etches of Si and SiO₂, and missed our mark. Three of those, all by halogens or their atoms, had a stage for which no path to a stable product was found, and the other five were off by 0.8 eV on average (about 80%). These checks, and any counts of repeated searches, are from calculations in our DFT code, another code. The quickest 26 of 28 steps that were searched afresh in both codes had the same sort of outcome, though in one a search found only a part of the path. Their r²SCAN+rVV10 barriers and other energies differed by a mean 0.018 eV (under 2%), and by at most 0.05 eV but for two reaction energies (0.13 and 0.28 eV), whose searches probably found different products. The other 2 weren't compared. RPBE has no dispersion term, so can put a state that dispersion binds, as it does a large adsorbed molecule, far too high. The methods' agreement is therefore also counted without it. A value “on a cluster” is a hybrid's on the slab, corrected to the named method on a cluster that is cut from it, and so isn't independent of that hybrid's."}, {"for": ["Hf", "Sn"], "about": "Plane-wave PAW DFT on slabs in VASP 6.6.1, with no zero-point terms. A learned potential proposed the structures, r²SCAN+rVV10 converged them, and any other method is a single point on those. Where 17 saddles from the same search were set against experiments, mostly for small molecules on silicon and metals, r²SCAN+rVV10's energy from the gas was off by 0.38 eV on average (70% of their mean size), and too low in 16. Against seven measured activation energies of eliminations from silanes, halodisilanes and germanes in the gas, r²SCAN+rVV10 with zero-point terms was off by 0.18 eV on average (8%), and missed our mark on the changes between like reactions (0.28 eV off, or about 100% of their mean size). On those molecules ωB97M-V (7%) and CCSD(T) (5%) met our marks. The highest step of one atom's removal didn't predict the measured activation energies of eight whole etches of Si and SiO₂, and missed our mark. Three of those, all by halogens or their atoms, had a stage for which no path to a stable product was found, and the other five were off by 0.8 eV on average (about 80%). These checks, and any counts of repeated searches, are from calculations in our DFT code, another code. The quickest 26 of 28 steps that were searched afresh in both codes had the same sort of outcome, though in one a search found only a part of the path. Their r²SCAN+rVV10 barriers and other energies differed by a mean 0.018 eV (under 2%), and by at most 0.05 eV but for two reaction energies (0.13 and 0.28 eV), whose searches probably found different products. The other 2 weren't compared. RPBE has no dispersion term, so can put a state that dispersion binds, as it does a large adsorbed molecule, far too high. The methods' agreement is therefore also counted without it."}], "agreement": {"margin": 0.03, "all methods but RPBE and ωB97M-V on a cluster": {"on_each_pair's_order": {"agree": 3, "disagree": 0}}, "all methods": {"on_each_pair's_order": {"agree": 3, "disagree": 0}}, "HSE06-D3(BJ) against r²SCAN+rVV10": {"on_each_pair's_order": {"agree": 3, "disagree": 0}, "mean_difference": 0.127, "mean_absolute_difference_as_percent_of_the_mean_size": 24.7}, "rev-vdW-DF2 against r²SCAN+rVV10": {"on_each_pair's_order": {"agree": 3, "disagree": 0}, "mean_difference": 0.03, "mean_absolute_difference_as_percent_of_the_mean_size": 8.4}, "RPBE against r²SCAN+rVV10": {"on_each_pair's_order": {"agree": 3, "disagree": 0}, "mean_difference": 0.15, "mean_absolute_difference_as_percent_of_the_mean_size": 29.2}, "ωB97M-V on a cluster against r²SCAN+rVV10": {"on_each_pair's_order": {"agree": 1, "disagree": 0}, "mean_difference": 0.135, "mean_absolute_difference_as_percent_of_the_mean_size": 20.5}}}, {"quantity": "the saddle's energy from the gas, in eV", "methods_and_checks": [{"for": ["Ge", "Ti"], "about": "Plane-wave PAW DFT on slabs in VASP 6.6.1, with no zero-point terms. A learned potential proposed the structures, r²SCAN+rVV10 converged them, and any other method is a single point on those. Where 17 saddles from the same search were set against experiments, mostly for small molecules on silicon and metals, r²SCAN+rVV10's energy from the gas was off by 0.38 eV on average (70% of their mean size), and too low in 16. Against seven measured activation energies of eliminations from silanes, halodisilanes and germanes in the gas, r²SCAN+rVV10 with zero-point terms was off by 0.18 eV on average (8%), and missed our mark on the changes between like reactions (0.28 eV off, or about 100% of their mean size). On those molecules ωB97M-V (7%) and CCSD(T) (5%) met our marks. The highest step of one atom's removal didn't predict the measured activation energies of eight whole etches of Si and SiO₂, and missed our mark. Three of those, all by halogens or their atoms, had a stage for which no path to a stable product was found, and the other five were off by 0.8 eV on average (about 80%). These checks, and any counts of repeated searches, are from calculations in our DFT code, another code. The quickest 26 of 28 steps that were searched afresh in both codes had the same sort of outcome, though in one a search found only a part of the path. Their r²SCAN+rVV10 barriers and other energies differed by a mean 0.018 eV (under 2%), and by at most 0.05 eV but for two reaction energies (0.13 and 0.28 eV), whose searches probably found different products. The other 2 weren't compared. RPBE has no dispersion term, so can put a state that dispersion binds, as it does a large adsorbed molecule, far too high. The methods' agreement is therefore also counted without it. A value “on a cluster” is a hybrid's on the slab, corrected to the named method on a cluster that is cut from it, and so isn't independent of that hybrid's."}, {"for": ["Hf", "Sn"], "about": "Plane-wave PAW DFT on slabs in VASP 6.6.1, with no zero-point terms. A learned potential proposed the structures, r²SCAN+rVV10 converged them, and any other method is a single point on those. Where 17 saddles from the same search were set against experiments, mostly for small molecules on silicon and metals, r²SCAN+rVV10's energy from the gas was off by 0.38 eV on average (70% of their mean size), and too low in 16. Against seven measured activation energies of eliminations from silanes, halodisilanes and germanes in the gas, r²SCAN+rVV10 with zero-point terms was off by 0.18 eV on average (8%), and missed our mark on the changes between like reactions (0.28 eV off, or about 100% of their mean size). On those molecules ωB97M-V (7%) and CCSD(T) (5%) met our marks. The highest step of one atom's removal didn't predict the measured activation energies of eight whole etches of Si and SiO₂, and missed our mark. Three of those, all by halogens or their atoms, had a stage for which no path to a stable product was found, and the other five were off by 0.8 eV on average (about 80%). These checks, and any counts of repeated searches, are from calculations in our DFT code, another code. The quickest 26 of 28 steps that were searched afresh in both codes had the same sort of outcome, though in one a search found only a part of the path. Their r²SCAN+rVV10 barriers and other energies differed by a mean 0.018 eV (under 2%), and by at most 0.05 eV but for two reaction energies (0.13 and 0.28 eV), whose searches probably found different products. The other 2 weren't compared. RPBE has no dispersion term, so can put a state that dispersion binds, as it does a large adsorbed molecule, far too high. The methods' agreement is therefore also counted without it."}], "agreement": {"margin": 0.03, "all methods but RPBE and ωB97M-V on a cluster": {"on_each_pair's_order": {"agree": 3, "disagree": 0}}, "all methods": {"on_each_pair's_order": {"agree": 3, "disagree": 0}}, "HSE06-D3(BJ) against r²SCAN+rVV10": {"on_each_pair's_order": {"agree": 3, "disagree": 0}, "mean_difference": 0.217, "mean_absolute_difference_as_percent_of_the_mean_size": 85.5}, "rev-vdW-DF2 against r²SCAN+rVV10": {"on_each_pair's_order": {"agree": 3, "disagree": 0}, "mean_difference": 0.12, "mean_absolute_difference_as_percent_of_the_mean_size": 47.4}, "RPBE against r²SCAN+rVV10": {"on_each_pair's_order": {"agree": 3, "disagree": 0}, "mean_difference": 0.54, "mean_absolute_difference_as_percent_of_the_mean_size": 213.2}, "ωB97M-V on a cluster against r²SCAN+rVV10": {"on_each_pair's_order": {"agree": 1, "disagree": 0}, "mean_difference": 0.21, "mean_absolute_difference_as_percent_of_the_mean_size": 131.2}}}, {"quantity": "the adsorption energy, in eV"}, {"quantity": "the reaction energy, in eV", "methods_and_checks": [{"for": ["Ge", "Ti"], "about": "Plane-wave PAW DFT on slabs in VASP 6.6.1, with no zero-point terms. A learned potential proposed the structures, r²SCAN+rVV10 converged them, and any other method is a single point on those. Where 17 saddles from the same search were set against experiments, mostly for small molecules on silicon and metals, r²SCAN+rVV10's energy from the gas was off by 0.38 eV on average (70% of their mean size), and too low in 16. Against seven measured activation energies of eliminations from silanes, halodisilanes and germanes in the gas, r²SCAN+rVV10 with zero-point terms was off by 0.18 eV on average (8%), and missed our mark on the changes between like reactions (0.28 eV off, or about 100% of their mean size). On those molecules ωB97M-V (7%) and CCSD(T) (5%) met our marks. The highest step of one atom's removal didn't predict the measured activation energies of eight whole etches of Si and SiO₂, and missed our mark. Three of those, all by halogens or their atoms, had a stage for which no path to a stable product was found, and the other five were off by 0.8 eV on average (about 80%). These checks, and any counts of repeated searches, are from calculations in our DFT code, another code. The quickest 26 of 28 steps that were searched afresh in both codes had the same sort of outcome, though in one a search found only a part of the path. Their r²SCAN+rVV10 barriers and other energies differed by a mean 0.018 eV (under 2%), and by at most 0.05 eV but for two reaction energies (0.13 and 0.28 eV), whose searches probably found different products. The other 2 weren't compared. RPBE has no dispersion term, so can put a state that dispersion binds, as it does a large adsorbed molecule, far too high. The methods' agreement is therefore also counted without it. A value “on a cluster” is a hybrid's on the slab, corrected to the named method on a cluster that is cut from it, and so isn't independent of that hybrid's."}, {"for": ["Hf", "Sn"], "about": "Plane-wave PAW DFT on slabs in VASP 6.6.1, with no zero-point terms. A learned potential proposed the structures, r²SCAN+rVV10 converged them, and any other method is a single point on those. Where 17 saddles from the same search were set against experiments, mostly for small molecules on silicon and metals, r²SCAN+rVV10's energy from the gas was off by 0.38 eV on average (70% of their mean size), and too low in 16. Against seven measured activation energies of eliminations from silanes, halodisilanes and germanes in the gas, r²SCAN+rVV10 with zero-point terms was off by 0.18 eV on average (8%), and missed our mark on the changes between like reactions (0.28 eV off, or about 100% of their mean size). On those molecules ωB97M-V (7%) and CCSD(T) (5%) met our marks. The highest step of one atom's removal didn't predict the measured activation energies of eight whole etches of Si and SiO₂, and missed our mark. Three of those, all by halogens or their atoms, had a stage for which no path to a stable product was found, and the other five were off by 0.8 eV on average (about 80%). These checks, and any counts of repeated searches, are from calculations in our DFT code, another code. The quickest 26 of 28 steps that were searched afresh in both codes had the same sort of outcome, though in one a search found only a part of the path. Their r²SCAN+rVV10 barriers and other energies differed by a mean 0.018 eV (under 2%), and by at most 0.05 eV but for two reaction energies (0.13 and 0.28 eV), whose searches probably found different products. The other 2 weren't compared. RPBE has no dispersion term, so can put a state that dispersion binds, as it does a large adsorbed molecule, far too high. The methods' agreement is therefore also counted without it."}], "agreement": {"margin": 0.03, "all methods but RPBE and ωB97M-V on a cluster": {"on_each_pair's_order": {"agree": 6, "disagree": 0}}, "all methods": {"on_each_pair's_order": {"agree": 5, "disagree": 0, "too_close_to_tell": 1}}, "HSE06-D3(BJ) against r²SCAN+rVV10": {"on_each_pair's_order": {"agree": 6, "disagree": 0}, "mean_difference": 0.188, "mean_absolute_difference_as_percent_of_the_mean_size": 29.0}, "rev-vdW-DF2 against r²SCAN+rVV10": {"on_each_pair's_order": {"agree": 6, "disagree": 0}, "mean_difference": 0.122, "mean_absolute_difference_as_percent_of_the_mean_size": 18.9}, "RPBE against r²SCAN+rVV10": {"on_each_pair's_order": {"agree": 5, "disagree": 0, "too_close_to_tell": 1}, "mean_difference": 0.378, "mean_absolute_difference_as_percent_of_the_mean_size": 58.3}}}]}